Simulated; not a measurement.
{"subject": "Diffusion of Os along the coincidence interface of Mo(001) with TiN(001)", "series": ["Solutes and the host's own atoms diffusing along the coincidence interface of Mo(001) with TiN(001), in which the moving element changes", "Diffusion of Os along interfaces of Mo (bcc), in which the liner or cap changes"], "method": "Plane-wave PAW r²SCAN, at a cutoff of 540 eV, with no spin–orbit coupling, zero-point energy, tunnelling or entropy. The periodic cell has 146 sites and one defect, 8.9 Å from its images. Its size is fixed, as are the atoms at its second interface, 15.0 Å away through the Mo and 8.6 Å on the other side. The perfect crystal's cell has 128 sites, and meshes that are about as dense. A learned potential proposed the defect's forms and the hops between them, some of several atoms at once, from 4.5 Å into the Mo, where heights are negative, to 1.0 Å beyond the interface. The guest wasn't tried on the sites of the TiN or inside that, where it may lie lower. An optimiser of ours then relaxed on r²SCAN's forces the forms that might be lowest, and the forms and saddles of the lowest routes, aiming at 0.03 eV/Å, on 5 k-points and with a Gaussian smearing of 0.25 eV. Those runs had no spin. It passed by those of the host's hops that the potential, corrected by the case's DFT results, put about 0.3 eV or more under their route's top. Hops in which atoms pass from site to site in a ring round the cell were left out. Each relaxed hop was traced from end to end, in steps that move no atom by more than about 1 Å, so a short one may have no points but its ends and its top. No frequencies were calculated. Each energy is a single point on 33 k-points, with a search for lower electronic states, extrapolated from a smearing of 0.15 eV. There the program solves a few k-points and interpolates to the rest, and the search's trials take a coarser mesh. The other methods are such single points on r²SCAN's deciding structures, on 33 k-points, scaled to their own volume of Mo: PBEsol (480 eV, lengths × 0.9932) and RPBE (480 eV, lengths × 1.008). Lengths, charges and moments are r²SCAN's. A route is a chain of hops that carries Os on without end, at least partly along the named direction, and its migration barrier is its highest point over that defect's lowest form. A guest and its vacancy or extra atom travel together, within about half the cell's width, so routes on which they part are left out. Each activation energy counts from the lowest state in its own cell, so where the interface binds the mover it can have a higher one than the crystal and still carry more. An activation energy adds the cost of forming that defect from the lowest state of Os in the same cell, with the host's atoms taken from or given to the perfect crystal.", "known_errors": "In random cases without a gap, a second search, twice as hard and on another potential, changed the easiest direction's value by 0.03 eV on average (2% of the mean value), and by over 0.1 eV in 4 of 32, and the other direction's by 0.02 eV on average (1% of the mean value), and by over 0.1 eV in 3 of 32. In tests, mostly of metals' grain boundaries, a new search in a cell of about twice the area changed the easiest direction's value by 0.15 eV on average (8% of the mean value), and by over 0.1 eV in 7 of 12, and the other direction's by 0.13 eV on average (6% of the mean value), and by over 0.1 eV in 3 of 11. One ordered boundary or interface at 0 K isn't a real one, which is more disordered and has many routes.", "lab_check": "This sort missed its lab check, of activation energies along wires' interfaces. Differences between liners or caps were off by 0.39 eV, or 128% of their measured size. Real liners and caps are often amorphous, and ours are crystals.", "clean_interface": {"method": "r²SCAN", "surface_cells_of_wire_and_partner": [8, 9], "angle_between_their_shortest_lattice_vectors_deg": 45.0, "wire_strain_percent": 0, "partner_principal_strains_percent": [-0.7, -0.7], "wire_thickness_A": 15.0, "partner_thickness_A": 8.7, "wire_atoms_in_a_full_layer": 8, "wire_atoms_added_at_the_interface": 2, "wires_outer_layers": [{"atoms": 10, "spacing_from_the_partners_first_layer_A": 2.23}], "pairs_across_the_interface": {"Mo-N": {"shortest_A": 2.03, "within_2.7_A": {"pairs_per_nm2": 11.3, "mean_A": 2.19}}, "Mo-Ti": {"shortest_A": 2.56, "within_3.77_A": {"pairs_per_nm2": 46.6, "mean_A": 3.04}}}, "work_of_separation_J_m2": 2.38, "parted_face": "The faces keep the interface's own arrangement or number of atoms, so they aren't both perfect.", "work_of_adhesion_against_a_perfect_face_J_m2": 2.26, "work_of_parting_one_layer_within_the_wire_J_m2": 4.89, "found_by": "learned potentials' searches over translations and the number of the wire's atoms, with the lowest forms relaxed in r²SCAN. The orientation and termination were chosen, and the interface was kept sharp."}, "doubts": ["Some of these results are doubtful; see the notes after them."], "in_the_perfect_crystal": [{"defect": "Os on a site", "searched": {"PET-MAD": {"starts": 5, "forms": 1}, "r²SCAN": {"forms": 1}}, "forms": [{"form": "A", "Os": {"neighbours_A": {"Mo": [2.74, 2.74, 2.74, 2.74, 2.74, 2.74, 2.74, 2.74, 3.13, 3.13, 3.13, 3.13, 3.13, 3.13]}, "next_atom_beyond_those_A": 4.45, "Voronoi_volume_A3": 15.7, "from_the_nearest_Mo_site_A": 0.0, "Bader_charge_e": -1.23}, "over_the_lowest_form_eV": {"r²SCAN": 0.0}}], "lowest_form_over_the_lowest_state_of_Os_here_eV": {"r²SCAN": 0.0, "PBEsol": 0.0, "RPBE": 0.0}}, {"defect": "Os in place of Mo, with one Mo vacancy", "searched": {"PET-MAD": {"starts": 25, "forms": 6, "paths": 15}, "r²SCAN": {"forms": 2, "paths": 2}}, "forms": [{"form": "A", "Os": {"neighbours_A": {"Mo": [2.69, 2.71, 2.71, 2.71, 2.73, 2.73, 2.73, 3.12, 3.12, 3.12, 3.13, 3.13, 3.13]}, "next_atom_beyond_those_A": 4.44, "Voronoi_volume_A3": 16.9, "from_the_nearest_Mo_site_A": 0.01, "Bader_charge_e": -1.16}, "emptiest_Mo_site_before_it_was_emptied": {"neighbours_A": {"Mo": [2.73, 2.73, 2.73, 2.73, 2.73, 2.73, 2.73, 2.73, 3.15, 3.15, 3.15, 3.15, 3.15, 3.15]}, "next_atom_beyond_those_A": 4.46, "Voronoi_volume_A3": 15.6}, "nearest_atom_to_that_site_now_A": 2.69, "Os_to_that_A": 2.74, "over_the_lowest_form_eV": {"r²SCAN": 0.0}}, {"form": "B", "Os": {"neighbours_A": {"Mo": [2.69, 2.69, 2.69, 2.69, 2.76, 2.76, 2.77, 2.77, 3.12, 3.13, 3.13, 3.13, 3.19]}, "next_atom_beyond_those_A": 4.39, "Voronoi_volume_A3": 15.9, "from_the_nearest_Mo_site_A": 0.05, "Bader_charge_e": -1.28}, "emptiest_Mo_site_before_it_was_emptied": {"neighbours_A": {"Mo": [2.73, 2.73, 2.73, 2.73, 2.73, 2.73, 2.73, 2.73, 3.15, 3.15, 3.15, 3.15, 3.15, 3.15]}, "next_atom_beyond_those_A": 4.46, "Voronoi_volume_A3": 15.6}, "nearest_atom_to_that_site_now_A": 2.7, "Os_to_that_A": 3.1, "over_the_lowest_form_eV": {"r²SCAN": 0.09}}], "lowest_form_over_the_lowest_state_of_Os_here_eV": {"r²SCAN": 2.7, "PBEsol": 2.64, "RPBE": 2.43}, "main_hops": [{"hop": 1, "between_forms": ["A", "A"], "atoms_that_move_A": [["Os", 2.76]], "Os_at_the_top": {"neighbours_A": {"Mo": [2.65, 2.65, 2.65, 2.65, 2.65, 2.65]}, "next_atom_beyond_those_A": 3.35, "Voronoi_volume_A3": 18.9, "Bader_charge_e": -0.92}, "top_over_its_two_ends_eV": {"r²SCAN": [1.43, 1.43]}, "top_over_the_lowest_form_eV": {"r²SCAN": 1.43}}], "lowest_route_in_any_direction": {"hops_in_a_repeat": 5, "repeat_A": 2.74, "highest_hop": 1, "migration_barrier_eV": {"r²SCAN": 1.43, "PBEsol": 1.27, "RPBE": 1.2}}}, {"defect": "Os as an interstitial, or on a site beside an interstitial Mo atom", "not_calculated": "The learned potential put this defect's forms, and any routes that it found, over 1 eV above another's."}], "at_the_interface": [{"defect": "Os on a site", "searched": {"PET-MAD": {"starts": 29, "forms": 13}, "r²SCAN": {"forms": 1}}, "forms": [{"form": "A", "Os": {"height_A": -1.76, "neighbours_A": {"Ti": [2.43], "Mo": [2.63, 2.63, 2.63, 2.63, 2.78, 2.81, 2.81, 2.81, 2.82]}, "next_atom_beyond_those_A": 3.47, "Voronoi_volume_A3": 14.9, "from_the_nearest_Mo_site_A": 0.07, "Bader_charge_e": -1.33}, "over_the_lowest_form_eV": {"r²SCAN": 0.0}}], "lowest_form_over_the_lowest_state_of_Os_here_eV": {"r²SCAN": 0.0, "PBEsol": 0.0, "RPBE": 0.0}}, {"defect": "Os in place of Mo, with one Mo vacancy", "searched": {"PET-MAD": {"starts": 197, "forms": 222, "paths": 794}, "r²SCAN": {"forms": 40, "paths": 25, "further_tops_looked_at": 12}}, "forms": [{"form": "A", "Os": {"height_A": -1.71, "neighbours_A": {"Ti": [2.42], "Mo": [2.58, 2.58, 2.59, 2.6, 2.83, 2.84, 2.84, 2.85, 2.86]}, "next_atom_beyond_those_A": 3.42, "Voronoi_volume_A3": 15.0, "from_the_nearest_Mo_site_A": 0.11, "Bader_charge_e": -1.26}, "emptiest_Mo_site_before_it_was_emptied": {"height_A": -0.82, "neighbours_A": {"N": [2.04]}, "next_atom_beyond_those_A": 2.52, "Voronoi_volume_A3": 15.1}, "nearest_atom_to_that_site_now_A": 1.51, "Os_to_that_A": 4.73, "host_atoms_well_off_their_sites": 1, "over_the_lowest_form_eV": {"r²SCAN": 0.0}}, {"form": "B", "Os": {"height_A": -1.71, "neighbours_A": {"Ti": [2.42], "Mo": [2.58, 2.58, 2.59, 2.6, 2.83, 2.84, 2.84, 2.85, 2.85]}, "next_atom_beyond_those_A": 3.42, "Voronoi_volume_A3": 15.0, "from_the_nearest_Mo_site_A": 0.12, "Bader_charge_e": -1.26}, "emptiest_Mo_site_before_it_was_emptied": {"height_A": -0.82, "neighbours_A": {"N": [2.03]}, "next_atom_beyond_those_A": 2.51, "Voronoi_volume_A3": 15.1}, "nearest_atom_to_that_site_now_A": 1.47, "Os_to_that_A": 4.72, "host_atoms_well_off_their_sites": 1, "over_the_lowest_form_eV": {"r²SCAN": 0.04}}, {"form": "C", "Os": {"height_A": -1.6, "neighbours_A": {"Mo": [2.57, 2.59, 2.63, 2.64, 2.7, 2.8, 2.89, 2.93, 3.13], "Ti": [2.66], "N": [3.05]}, "next_atom_beyond_those_A": 3.42, "Voronoi_volume_A3": 15.8, "from_the_nearest_Mo_site_A": 0.75, "Bader_charge_e": -1.18}, "emptiest_Mo_site_before_it_was_emptied": {"height_A": -0.82, "neighbours_A": {"N": [2.03]}, "next_atom_beyond_those_A": 2.51, "Voronoi_volume_A3": 15.1}, "nearest_atom_to_that_site_now_A": 1.83, "Os_to_that_A": 4.28, "host_atoms_well_off_their_sites": 1, "over_the_lowest_form_eV": {"r²SCAN": 1.32}}, {"form": "D", "Os": {"height_A": -0.82, "neighbours_A": {"N": [2.02]}, "next_atom_beyond_those_A": 2.46, "Voronoi_volume_A3": 16.7, "from_the_nearest_Mo_site_A": 0.04, "Bader_charge_e": -0.88}, "emptiest_Mo_site_before_it_was_emptied": {"height_A": -1.19, "neighbours_A": {"N": [2.3], "Mo": [2.6, 2.61, 2.67, 2.67, 2.86], "Ti": [2.78]}, "next_atom_beyond_those_A": 3.15, "Voronoi_volume_A3": 16.3}, "nearest_atom_to_that_site_now_A": 2.43, "Os_to_that_A": 2.64, "over_the_lowest_form_eV": {"r²SCAN": 2.02}}], "lowest_form_over_the_lowest_state_of_Os_here_eV": {"r²SCAN": 0.78, "PBEsol": 0.88, "RPBE": 0.66}, "main_hops": [{"hop": 1, "between_forms": ["one that isn't listed", "one that isn't listed"], "atoms_that_move_A": [["Mo", 1.88], ["Os", 1.6], ["Mo", 0.91], ["Mo", 0.86]], "Os_at_the_top": {"height_A": -2.72, "neighbours_A": {"Mo": [2.45, 2.52, 2.56, 2.59, 2.77]}, "next_atom_beyond_those_A": 3.07, "Voronoi_volume_A3": 17.4, "Bader_charge_e": -1.09}, "top_over_the_lowest_form_eV": {"r²SCAN": 2.99}}, {"hop": 2, "between_forms": ["C", "D"], "atoms_that_move_A": [["Os", 2.44], ["Mo", 1.77]], "Os_at_the_top": {"height_A": -1.01, "neighbours_A": {"N": [2.24], "Mo": [2.39, 2.73], "Ti": [2.6, 2.81]}, "next_atom_beyond_those_A": 2.91, "Voronoi_volume_A3": 17.5, "Bader_charge_e": -0.81}, "top_over_its_two_ends_eV": {"r²SCAN": [1.75, 1.05]}, "top_over_the_lowest_form_eV": {"r²SCAN": 3.07}}], "lowest_route_along_[010]": {"hops_in_a_repeat": 34, "repeat_A": {"[010]": 6.3, "[-100]": 6.3}, "highest_hop": 2, "migration_barrier_eV": {"r²SCAN": 3.07, "PBEsol": 2.82, "RPBE": 2.79}}, "lowest_route_along_[-100]": {"hops_in_a_repeat": 34, "repeat_A": {"[010]": 6.3, "[-100]": 6.3}, "highest_hop": 2, "migration_barrier_eV": {"r²SCAN": 3.07, "PBEsol": 2.82, "RPBE": 2.79}}}, {"defect": "Os as an interstitial, or on a site beside an interstitial Mo atom", "searched": {"PET-MAD": {"starts": 262, "forms": 154, "paths": 871}, "r²SCAN": {"forms": 25, "paths": 4, "further_tops_looked_at": 9}}, "forms": [{"form": "A", "Os": {"height_A": -2.2, "neighbours_A": {"Mo": [2.53, 2.6, 2.61, 2.61, 2.61, 2.65, 2.65, 2.69]}, "next_atom_beyond_those_A": 3.05, "Voronoi_volume_A3": 15.1, "from_the_nearest_Mo_site_A": 0.47, "Bader_charge_e": -1.18}, "Mo_atom_farthest_off_a_site": {"height_A": -2.26, "neighbours_A": {"Mo": [2.5, 2.56, 2.58, 2.64, 2.72, 2.74, 2.74, 2.75]}, "next_atom_beyond_those_A": 3.14, "Voronoi_volume_A3": 15.8, "from_the_nearest_Mo_site_A": 1.63}, "Os_to_that_A": 4.3, "host_atoms_well_off_their_sites": 5, "over_the_lowest_form_eV": {"r²SCAN": 0.0}}, {"form": "B", "Os": {"height_A": -0.68, "neighbours_A": {"N": [2.0]}, "next_atom_beyond_those_A": 2.47, "Voronoi_volume_A3": 14.3, "from_the_nearest_Mo_site_A": 0.99, "Bader_charge_e": -0.99}, "Mo_atom_farthest_off_a_site": {"height_A": -2.04, "neighbours_A": {"Mo": [2.44, 2.45, 2.6, 2.61, 2.66, 2.74, 2.84, 2.87], "Os": [2.47], "Ti": [3.11]}, "next_atom_beyond_those_A": 3.51, "Voronoi_volume_A3": 14.0, "from_the_nearest_Mo_site_A": 1.47}, "Os_to_that_A": 2.47, "host_atoms_well_off_their_sites": 1, "over_the_lowest_form_eV": {"r²SCAN": 0.8}}, {"form": "C", "Os": {"height_A": -0.56, "neighbours_A": {"N": [1.96]}, "next_atom_beyond_those_A": 2.39, "Voronoi_volume_A3": 13.2, "from_the_nearest_Mo_site_A": 0.64, "Bader_charge_e": -1.05}, "Mo_atom_farthest_off_a_site": {"height_A": -1.85, "neighbours_A": {"Mo": [2.39, 2.49, 2.6, 2.74, 2.74, 2.87, 2.91, 2.94], "Os": [2.39], "Ti": [3.05]}, "next_atom_beyond_those_A": 3.45, "Voronoi_volume_A3": 14.7, "from_the_nearest_Mo_site_A": 1.69}, "Os_to_that_A": 2.39, "host_atoms_well_off_their_sites": 1, "over_the_lowest_form_eV": {"r²SCAN": 1.23}}], "lowest_form_over_the_lowest_state_of_Os_here_eV": {"r²SCAN": 2.4, "PBEsol": 1.9, "RPBE": 1.97}, "main_hops": [{"hop": 1, "between_forms": ["B", "C"], "atoms_that_move_A": [["Os", 3.08], ["Mo", 1.74], ["Mo", 0.87]], "Os_at_the_top": {"height_A": -0.67, "neighbours_A": {"N": [2.06], "Mo": [2.39, 2.41, 2.73], "Ti": [2.46, 2.64]}, "next_atom_beyond_those_A": 2.94, "Voronoi_volume_A3": 14.5, "Bader_charge_e": -0.81}, "top_over_its_two_ends_eV": {"r²SCAN": [1.81, 1.39]}, "top_over_the_lowest_form_eV": {"r²SCAN": 2.62}}], "lowest_route_along_[010]": {"hops_in_a_repeat": 16, "repeat_A": {"[010]": 6.3, "[-100]": 6.3}, "highest_hop": 1, "migration_barrier_eV": {"r²SCAN": 2.62, "PBEsol": 2.95, "RPBE": 2.66}}, "lowest_route_along_[-100]": {"hops_in_a_repeat": 16, "repeat_A": {"[010]": 6.3, "[-100]": 6.3}, "highest_hop": 1, "migration_barrier_eV": {"r²SCAN": 2.62, "PBEsol": 2.95, "RPBE": 2.66}}}], "result": {"in the perfect crystal": {"carried_in_r²SCAN_by": "Os in place of Mo, with one Mo vacancy", "activation_energy_eV": {"r²SCAN": 4.14, "PBEsol": 3.91, "RPBE": 3.63}}, "along [010]": {"carried_in_r²SCAN_by": "Os in place of Mo, with one Mo vacancy", "activation_energy_eV": {"r²SCAN": 3.85, "PBEsol": 3.7, "RPBE": 3.45}}, "along [-100]": {"carried_in_r²SCAN_by": "Os in place of Mo, with one Mo vacancy", "activation_energy_eV": {"r²SCAN": 3.85, "PBEsol": 3.7, "RPBE": 3.45}}, "segregation_energy_eV_negative_if_bound": {"r²SCAN": -1.81, "PBEsol": -1.62, "RPBE": -1.63}, "easiest_top_over_the_lowest_state_in_the_perfect_crystal_eV": {"r²SCAN": 2.04, "PBEsol": 2.07, "RPBE": 1.82}, "easiest_direction_less_the_perfect_crystal_eV": {"r²SCAN": -0.29, "PBEsol": -0.21, "RPBE": -0.18}, "agreement": "The methods agree on the sign. In r²SCAN, PBEsol and RPBE the activation energy is lower along the interface. They span 0.11 eV, or 38% of the largest.", "with_the_segregation_energy_counted": {"about": "That difference plus the segregation energy is the change in the activation energy of the flux of Os, while it's dilute and in equilibrium with the perfect crystal. A strongly bound one soon fills its sites, and then gains less.", "easiest_direction_less_the_perfect_crystal_eV": {"r²SCAN": -2.09, "PBEsol": -1.83, "RPBE": -1.81}, "agreement": "The methods agree on the sign. In r²SCAN, PBEsol and RPBE that flux has a lower activation energy along the interface. They span 0.28 eV, or 13% of the largest."}, "log10_rates": {"about": "The common logarithm of (kT/h) exp(−E/kT), per second, with that activation energy as E. The prefactor is assumed, and entropies and correlation are left out, so it may be off by a few powers of ten.", "at_100_C": {"easiest direction": {"r²SCAN": -39.1, "PBEsol": -37.1, "RPBE": -33.7, "spread": 5.4}, "perfect crystal": {"r²SCAN": -43.0, "PBEsol": -39.9, "RPBE": -36.1, "spread": 6.9}}, "at_400_C": {"easiest direction": {"r²SCAN": -15.7, "PBEsol": -14.6, "RPBE": -12.7, "spread": 3.0}, "perfect crystal": {"r²SCAN": -17.8, "PBEsol": -16.1, "RPBE": -14.0, "spread": 3.8}}}}, "structures": {"of": "Os in place of Mo, with one Mo vacancy, at the interface, relaxed in r²SCAN", "cell_A": [[6.3013, 6.3013, 0.0], [-6.3013, 6.3013, 0.0], [-0.3913, -0.3913, 23.6406]], "interface_at_z_A": 11.82, "symbols": "Ti N Ti N Ti N Ti N Ti N Ti N Ti N Ti N Ti N Mo Mo Mo Mo Mo Mo Mo Mo Ti N Ti N Ti N Ti N Ti N Ti N Ti N Ti N Ti N Ti N Ti N Ti N Ti N Ti N Ti N Ti N Ti N Ti N Ti N Ti N Ti N Ti N Ti N Ti N Ti N Ti N Ti N Mo Mo Mo Mo Mo Mo Mo Mo Mo Mo Mo Mo Mo Mo Mo Mo Mo Mo Mo Mo Mo Mo Mo Mo Mo Mo Mo Mo Mo Mo Mo Mo Mo Mo Mo Mo Mo Mo Mo Mo Mo Mo Mo Mo Mo Mo Mo Mo Mo Mo Mo Mo Mo Mo Mo Mo Mo Mo Mo Mo Mo Mo Mo Mo Os", "lowest_form_A": [[6.43, -4.07, 19.22], [6.33, -6.25, 19.46], [2.11, 0.07, 19.35], [2.19, -2.01, 19.34], [4.27, -2.09, 19.35], [4.25, -4.17, 19.46], [10.57, 0.07, 19.35], [10.54, -2.02, 19.36], [6.41, 4.2, 19.25], [6.34, 2.15, 19.35], [8.4, 2.21, 19.25], [8.48, 0.04, 19.36], [8.42, -2.08, 19.26], [2.19, 2.15, 19.35], [4.27, 2.18, 19.27], [4.27, 0.07, 19.15], [6.38, 0.07, 19.27], [6.35, -2.0, 19.35], [5.86, 5.15, 21.56], [5.78, -4.72, 21.58], [9.35, 1.66, 21.56], [2.71, -1.48, 21.5], [2.71, 1.81, 21.5], [9.28, -1.22, 21.51], [6.01, -1.49, 21.5], [6.02, 1.83, 21.51], [6.36, 2.16, 12.53], [6.38, 0.04, 12.79], [8.46, 0.06, 12.93], [8.48, -2.02, 12.95], [4.26, 4.27, 12.93], [4.24, 2.18, 12.79], [4.32, 0.12, 12.96], [4.27, -2.05, 13.01], [6.41, -2.09, 12.97], [6.36, -4.14, 12.84], [8.41, -4.09, 12.97], [2.15, 0.07, 13.01], [2.09, -2.1, 12.97], [8.48, 2.14, 12.81], [4.3, -4.19, 12.97], [10.56, 0.06, 13.0], [6.31, -6.2, 12.97], [6.34, 4.28, 12.81], [6.36, 0.08, 15.01], [6.36, -2.02, 15.05], [8.47, -2.03, 15.07], [2.17, 2.16, 15.05], [4.28, 2.17, 15.01], [4.26, 0.06, 15.02], [4.26, -2.04, 15.02], [4.25, -4.14, 15.07], [6.36, -4.14, 15.08], [0.05, 0.05, 15.07], [2.16, 0.06, 15.02], [2.16, -2.04, 15.05], [8.44, 2.16, 15.04], [8.46, 0.06, 15.03], [10.55, 0.05, 15.08], [10.56, -2.04, 15.03], [6.36, 4.24, 15.04], [6.36, 2.16, 15.02], [6.34, -2.02, 17.18], [6.36, -4.14, 17.18], [2.18, 2.14, 17.18], [2.15, 0.06, 17.2], [4.25, 0.05, 17.18], [4.26, -2.05, 17.2], [4.26, -4.16, 17.23], [10.56, 0.07, 17.23], [6.34, -6.24, 17.23], [6.36, 4.26, 17.17], [2.18, -2.02, 17.17], [8.46, 2.16, 17.17], [8.48, 0.06, 17.19], [8.46, -2.04, 17.18], [10.56, -2.01, 17.19], [4.26, 2.17, 17.17], [6.35, 2.15, 17.19], [6.37, 0.06, 17.17], [1.26, 0.19, 23.04], [7.54, -2.96, 23.01], [4.39, -2.94, 23.04], [4.39, 0.19, 22.97], [4.39, 3.33, 23.0], [10.68, 0.19, 23.2], [7.52, 0.2, 23.0], [7.53, 3.34, 23.02], [3.22, 2.16, 1.0], [9.49, -1.0, 0.99], [6.36, -0.98, 0.99], [6.35, 2.15, 0.99], [6.36, 5.29, 1.01], [6.37, -4.13, 1.01], [9.49, 2.17, 1.01], [3.21, -0.98, 1.0], [4.78, 3.72, 2.55], [11.08, 0.58, 2.63], [7.92, 0.58, 2.55], [7.93, 3.73, 2.57], [1.64, 0.58, 2.56], [7.93, -2.57, 2.57], [4.78, -2.56, 2.56], [4.78, 0.58, 2.54], [9.5, 2.16, 4.17], [3.2, -1.0, 4.16], [6.36, 5.3, 4.17], [6.36, -4.14, 4.17], [6.35, -0.99, 4.16], [6.35, 2.16, 4.16], [3.21, 2.15, 4.16], [9.5, -1.0, 4.15], [4.77, -2.56, 5.72], [4.77, 0.57, 5.75], [1.63, 0.57, 5.72], [7.93, -2.57, 5.76], [7.94, 0.58, 5.72], [7.94, 3.74, 5.76], [4.78, 3.74, 5.72], [11.08, 0.58, 5.78], [6.37, -0.99, 7.33], [6.35, 2.16, 7.28], [3.21, 2.18, 7.33], [9.5, -1.0, 7.3], [9.5, 2.13, 7.34], [3.2, -0.99, 7.34], [6.33, 5.3, 7.34], [6.35, -4.15, 7.3], [7.94, 0.56, 8.84], [8.01, 3.81, 8.98], [4.76, 3.74, 8.84], [11.05, 0.55, 9.03], [4.9, -2.69, 8.78], [4.7, 0.51, 8.98], [1.51, 0.7, 8.77], [7.94, -2.56, 9.0], [9.17, 2.1, 10.6], [2.27, -0.07, 11.01], [6.31, 4.97, 10.6], [6.34, -4.16, 10.55], [6.41, -0.63, 10.61], [3.56, 2.21, 10.6], [4.13, -1.93, 11.01], [9.45, -1.05, 10.42], [6.36, 2.16, 10.11]], "top_of_the_easiest_route_A": [[6.43, -4.07, 19.22], [6.33, -6.25, 19.46], [2.11, 0.07, 19.35], [2.19, -2.01, 19.34], [4.27, -2.09, 19.35], [4.25, -4.17, 19.46], [10.57, 0.07, 19.35], [10.54, -2.02, 19.36], [6.41, 4.2, 19.25], [6.34, 2.15, 19.35], [8.4, 2.21, 19.25], [8.48, 0.04, 19.36], [8.42, -2.08, 19.26], [2.19, 2.15, 19.35], [4.27, 2.18, 19.27], [4.27, 0.07, 19.15], [6.38, 0.07, 19.27], [6.35, -2.0, 19.35], [5.86, 5.15, 21.56], [5.78, -4.72, 21.58], [9.35, 1.66, 21.56], [2.71, -1.48, 21.5], [2.71, 1.81, 21.5], [9.28, -1.22, 21.51], [6.01, -1.49, 21.5], [6.02, 1.83, 21.51], [6.45, 2.23, 12.91], [6.42, 0.12, 13.0], [8.41, 0.17, 12.99], [8.49, -2.02, 12.99], [4.3, 4.19, 12.94], [4.28, 2.18, 12.78], [4.4, 0.16, 12.92], [4.38, -1.99, 12.88], [6.44, -2.03, 12.99], [6.41, -4.14, 12.88], [8.46, -4.16, 12.91], [2.24, 0.04, 12.93], [2.21, -2.07, 12.97], [8.55, 2.22, 12.81], [4.35, -4.08, 12.94], [10.6, 0.08, 13.02], [6.42, -6.21, 12.93], [6.4, 4.31, 12.84], [6.39, 0.1, 15.08], [6.4, -2.02, 15.07], [8.49, -2.02, 15.04], [2.2, 2.17, 15.04], [4.3, 2.18, 15.03], [4.3, 0.08, 15.01], [4.31, -2.0, 15.04], [4.3, -4.12, 15.05], [6.39, -4.14, 15.09], [0.1, 0.07, 15.06], [2.21, 0.07, 15.0], [2.2, -2.01, 15.04], [8.51, 2.19, 15.05], [8.5, 0.09, 15.07], [10.6, 0.08, 15.04], [10.59, -2.02, 15.04], [6.39, 4.29, 15.04], [6.4, 2.2, 15.03], [6.36, -2.01, 17.18], [6.38, -4.13, 17.18], [2.19, 2.15, 17.19], [2.16, 0.07, 17.19], [4.26, 0.06, 17.18], [4.28, -2.04, 17.19], [4.28, -4.15, 17.23], [10.58, 0.08, 17.22], [6.36, -6.24, 17.24], [6.38, 4.28, 17.17], [2.2, -2.01, 17.17], [8.48, 2.17, 17.18], [8.51, 0.07, 17.21], [8.48, -2.03, 17.18], [10.58, -2.0, 17.2], [4.28, 2.18, 17.17], [6.36, 2.17, 17.17], [6.39, 0.08, 17.2], [1.24, 0.18, 23.04], [7.51, -2.98, 23.0], [4.36, -2.95, 23.04], [4.36, 0.17, 22.96], [4.36, 3.31, 23.0], [10.66, 0.17, 23.19], [7.5, 0.18, 23.0], [7.5, 3.32, 23.01], [3.16, 2.13, 0.99], [9.44, -1.03, 1.0], [6.3, -1.01, 0.99], [6.29, 2.12, 0.99], [6.31, 5.26, 1.01], [6.31, -4.16, 1.01], [9.43, 2.13, 1.01], [3.16, -1.02, 0.99], [4.7, 3.68, 2.55], [11.0, 0.54, 2.6], [7.85, 0.54, 2.56], [7.85, 3.69, 2.55], [1.56, 0.54, 2.55], [7.86, -2.61, 2.55], [4.7, -2.6, 2.56], [4.7, 0.54, 2.53], [9.39, 2.1, 4.16], [3.1, -1.05, 4.15], [6.25, 5.24, 4.16], [6.25, -4.2, 4.15], [6.25, -1.05, 4.16], [6.25, 2.09, 4.16], [3.11, 2.1, 4.16], [9.4, -1.06, 4.17], [4.64, -2.64, 5.71], [4.65, 0.51, 5.74], [1.51, 0.51, 5.7], [7.81, -2.63, 5.71], [7.8, 0.5, 5.77], [7.79, 3.65, 5.72], [4.64, 3.67, 5.75], [10.94, 0.5, 5.72], [6.17, -1.08, 7.33], [6.19, 2.05, 7.32], [3.08, 2.09, 7.31], [9.34, -1.07, 7.36], [9.3, 2.06, 7.3], [3.03, -1.07, 7.32], [6.21, 5.19, 7.31], [6.2, -4.23, 7.25], [7.84, 0.38, 9.07], [7.76, 3.62, 8.86], [4.6, 3.72, 8.95], [4.5, -2.74, 8.84], [4.59, 0.35, 8.93], [-1.54, 0.62, 8.76], [7.63, -2.74, 8.78], [9.13, 2.22, 10.58], [1.43, 0.56, 8.79], [6.36, 4.86, 10.64], [6.29, -4.31, 10.62], [6.13, 1.86, 10.19], [3.31, 2.14, 10.44], [10.38, -0.08, 11.02], [2.46, -0.35, 10.87], [8.44, -1.82, 10.93], [5.11, -1.55, 10.81]]}, "notes_on_the_results": {"doubts": ["For Os as an interstitial, or on a site beside an interstitial Mo atom, at the interface: at its highest point in either direction the two sides have sheared by 0.5 Å, which one defect couldn't do to a wide interface, so that barrier may depend on the cell's width."]}, "run_times": ["search for forms and paths on the learned potential PET-MAD, 29 runs (127 to 147 atoms): 1 to 2,230 s each on 8 vCPUs (AMD EPYC 9755).", "search for forms and paths on the learned potential PET-MAD, 2 runs (145 to 147 atoms): 7,567 to 10,135 s each on 16 vCPUs (AMD EPYC 9755).", "force constants on the learned potential PET-MAD, from which DFT's optimiser starts, 20 runs (145 to 147 atoms): 62 to 704 s each on 8 vCPUs (AMD EPYC 9755).", "r²SCAN relaxations of forms, paths and saddles in the DFT code, 29 runs (145 to 147 atoms): 13 to 382 s each on one H100.", "r²SCAN single point, with a search for lower electronic states, in the DFT code, 16 runs (127 to 147 atoms): 33 to 66 s each on one H100.", "PBEsol stresses of the perfect crystal, for its lattice, in the DFT code (1 atoms): 5 s on 16 vCPUs (AMD EPYC).", "PBEsol single point, with a search for lower electronic states, in the DFT code, 9 runs (127 to 147 atoms): 25 to 44 s each on one H100.", "RPBE stresses of the perfect crystal, for its lattice, in the DFT code (1 atoms): 4 s on 16 vCPUs (AMD EPYC).", "RPBE single point, with a search for lower electronic states, in the DFT code, 9 runs (127 to 147 atoms): 18 to 43 s each on one H100.", "r²SCAN single point, with a search for lower electronic states, in the DFT code (146 atoms): 46 s on one H200.", "PBEsol single point, with a search for lower electronic states, in the DFT code (146 atoms): 37 s on one H200.", "RPBE single point, with a search for lower electronic states, in the DFT code (146 atoms): 33 s on one H200.", "r²SCAN relaxations of forms, paths and saddles in the DFT code, 5 runs (127 to 128 atoms): 540 to 1,206 s each on 8 vCPUs (AMD EPYC 9755).", "PBEsol single point, with a search for lower electronic states, in the DFT code (128 atoms): 217 s on 16 vCPUs (AMD EPYC).", "RPBE single point, with a search for lower electronic states, in the DFT code (128 atoms): 160 s on 16 vCPUs (AMD EPYC)."]}